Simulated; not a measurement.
{"formula": "BaZnSnS4", "space_group": "Fdd2", "property": "point defect", "of": {"defect": "Pm on Ba's site", "site": ["Ba", "8a", 0, 0, 0.0034]}, "method": {"name": "r²SCAN+rVV10 supercell at one k-point, searched from several starting structures in PBEsol, corrected for its size, and set against HSE06's band edges, with the 4f electrons of Pm held in the core, as many as Pm³⁺ has", "program": "VASP 6.6.1, with our DFT code for the band edges and the permittivity, and pydefect 0.10.1 for the correction", "known_error": "This sort of defect wasn't checked systematically, but donors' levels deeper than 0.1 eV were 0.4 eV from measured ones on average, and anion vacancies' 0.6 eV; any level at which the 4f shell of Pm gains or loses an electron is missing, and so is any charge that needs one; formation energies were 0.5 eV off for Schottky and Frenkel pairs, nearly all in halides, and a like calculation of neutral oxygen vacancies was 0.8 eV off."}, "notes": ["Charges from +1 to −3 were calculated, in a supercell of 56 atoms whose images lie 12.4 Å apart. There, at one mean-value k-point, away from Γ, VASP relaxed 22 defect structures with PBEsol, and then, with r²SCAN+rVV10, the best at each charge that the defect held. A relaxation stops, often at its first step in the second functional, once it is predicted to gain under 4 meV more in the first or 8 meV in the second, and that gain is counted. One that runs out of steps may have up to 50 meV left. The size correction (after Kumagai and Oba) uses a static permittivity of 7.5 to 9.1 by axis. Of three sites it is on the one that is lowest at a charge of +1, by 0.01 and 0.04 eV in PBEsol. Its other charges were started only there, and on another site its levels may differ.", "Only the nearest neighbours are listed, so longer bonds may be left out.", "The remaining notes are on the crystal's structure and ground state.", "The gap in r²SCAN+rVV10 is typically 20 to 30% too narrow, by our tests."], "caution": "Some of these results are doubtful; see the notes after them.", "structure": {"cell": {"a": 21.391, "b": 21.868, "c": 12.689}, "sites": [["Ba", "8a", 0, 0, 0.0034], ["Ba", "8a", 0, 0, 0.5], ["Ba", "16b", 0.001, 0.2482, 0.0019], ["Zn", "16b", 0.0723, 0.1253, 0.2143], ["Zn", "16b", 0.1115, 0.1246, 0.7501], ["Sn", "16b", 0.0701, 0.375, 0.2917], ["Sn", "16b", 0.1132, 0.3757, 0.752], ["S", "16b", 0.0277, 0.3759, 0.6327], ["S", "16b", 0.0327, 0.124, 0.8718], ["S", "16b", 0.0457, 0.1261, 0.3886], ["S", "16b", 0.0482, 0.3742, 0.1083], ["S", "16b", 0.1248, 0.4573, 0.3776], ["S", "16b", 0.1263, 0.4569, 0.8791], ["S", "16b", 0.125, 0.0431, 0.1294], ["S", "16b", 0.1245, 0.0432, 0.6266]], "relaxed_in": "r²SCAN+rVV10", "starting_structure": "a measured one from the Crystallography Open Database"}, "values": {"stable_charges": null, "transition_levels": null, "formation_energy_with_fermi_level_at_valence_band_top_eV": null, "formation_energy_with_fermi_level_in_mid_gap_eV": null}, "ground_state": {"method": "r²SCAN+rVV10", "program": "our DFT code", "energy_above_hull_meV_per_atom": 10, "magnetic_order": "none"}, "notes_on_the_results": {"notes": ["The band edges are HSE06's, by our DFT code, 3.4 eV apart. Aligned by the mean electrostatic potential, HSE06's valence-band top lies 0.41 eV below r²SCAN+rVV10's, and its conduction-band bottom 0.24 eV above r²SCAN+rVV10's, whose gap is 2.76 eV with the supercell's settings. These values leave out spin–orbit coupling, which narrows the ground state's gap by 0.02 eV. Unless it is said below, a deep level stays put while those edges move, so its depth changes by that edge's shift.", "The defect's levels aren't settled, since at a charge of −3 the whole cell rearranged. Started from the same rearrangement, the perfect supercell gains nothing that matters in PBEsol, so the rearrangement is the defect's own, and reaches too far for this cell.", "The study goes on without counting those runs of the defect, so none of the numbers below is settled. That leaves no calculated state at a charge of −3, though one there may be stable. It may lie far lower, so any formation energy below may be far too high, and any charge beyond those that were calculated is a guess. As the Fermi level rises through the gap, the defect's charge goes from +1 to 0, then −1, then −2. (+1/0) lies 2.40 eV above the valence-band top and 1.02 eV below the conduction-band bottom: its electron traps itself on and around one Sn (one with 4 S neighbours). That comes from the closed shell's own orbital, counted from the band edge, which avoids the self-interaction that spreads such a carrier. This level moves with that edge, so HSE06's shift is no part of its depth. In our tests an electron that spreads this far over its neighbours came out up to 1 eV deeper than in HSE06, where that charge often wasn't stable. (0/−1) lies 2.55 eV above the valence-band top and 0.86 eV below the conduction-band bottom. (−1/−2) lies 3.06 eV above the valence-band top and 0.35 eV below the conduction-band bottom. A missing state could only deepen the donor level.", "At a charge of +1, it has 8 S at 3.00 to 3.10 Å, where Ba had 8 S at 3.23 to 3.26 Å. At a charge of −1, it has 8 S at 2.72 to 3.14 Å, where Ba had 8 S at 3.23 to 3.26 Å, and one S atom has moved 1.2 Å off its site. At a charge of −2, with one unpaired electron and 68% of the atoms' spin on one Sn and two S, it has 8 S at 2.71 to 3.21 Å, where Ba had 8 S at 3.23 to 3.26 Å, and one S atom has moved 1.2 Å off its site. At a charge of 0 the defect has the trapped electron. 33% of its orbital is on one Sn, with 53% in all on four S nearby. The Sn's 4 bonds to S, of 2.37 to 2.44 Å, lengthen by between 0.10 and 0.28 Å. The Sn moves 0.20 Å relative to those neighbours.", "Formation energy, not settled: 0.66 eV with the Fermi level in mid-gap (−1.05 eV at the valence-band top and 0.14 eV at the conduction-band bottom), under the conditions of growth that favour the defect most, with chemical potentials, counted from the elements at 0 K, of −5.06 eV for Pm and −4.45 eV for Ba, in equilibrium with solid BaSnS₃ from the Materials Project, solid SnS from the Materials Project and solid Pm₂SnS₅ (structure by analogy). Where the energy is below zero, the defect would form until it had moved the Fermi level. These energies put the crystal 10 meV per atom above its competing phases of other formulas, which is within the functional's error, so it is taken as level with them, which narrows the chemical potentials' range or fixes them.", "At a charge of 0 the defect can capture a hole from the valence-band top, which frees 2.40 eV. Its luminescence isn't settled, since its levels aren't, so these numbers are only for information. The atoms then move, by 4.8 amu^½ Å in mass-weighted distance, and give 0.92 eV to phonons, so the emission peaks at 1.48 eV. Of that relaxation, 0.15 eV is the correction for the cell's size, mostly for the ions' polarisation beyond it. The motion and its forces are only those within the cell. By the forces that set off that motion, the phonons' mean energy is 27 meV, and so the Huang–Rhys factor is 34. That makes the band 0.37 eV wide at half its height in the cold, and 0.54 eV at 300 K. The two states' parabolas cross 0.60 eV up, which is the classical barrier to capture without light. Any error in HSE06's gap passes into these energies.", "At a charge of −3 at least one starting structure didn't settle, or rearranged the whole cell, and is left out. The 4f electrons of Pm are held in the core, so any band edge, level or trapping that they would bring is left out.", "These further numbers aren't settled. A state at a charge of −3 isn't counted, since the whole cell rearranged. If it is counted, then by r²SCAN+rVV10's own states, at +1, 0, −1, −2 and −3, without the trapped one, (−1/−3) lies 0.40 eV below the conduction-band bottom."]}, "run_times": {"this_property": ["Our DFT code, r²SCAN single point, 2 runs (56 atoms): 15 s (2×2×2 k-mesh) and 43 s (3×3×3 k-mesh) on 16 vCPUs (AMD EPYC).", "Our DFT code, r²SCAN single point with band energies, 2 runs (56 atoms, 2×2×2 k-mesh): 27 s (bands at 4 k-points) and 60 s (bands at 35 k-points) on 16 vCPUs (AMD EPYC).", "Our DFT code, HSE06 single point with band energies (56 atoms, 4 k-points, bands at 1 k-point): 11 min on 32 vCPUs (Intel Xeon).", "Our DFT code, r²SCAN single point with band energies (56 atoms, 3×3×3 k-mesh, bands at 4 k-points): 83 s on 16 vCPUs (Intel Xeon).", "Our DFT code, r²SCAN DFPT Γ-point phonons, permittivity and Born charges with their ground state (56 atoms, 16 k-points, further k-points of its own for the field's response): 20 min on 16 vCPUs (Intel Xeon).", "pydefect, finite-size charge corrections, 29 runs: 2 to 3 s each on 4 vCPUs (AMD EPYC), summing to 60 s.", "Its runs, timed or not, include those on the perfect crystal, and any on an element, but not those behind its hull of competing phases."]}}